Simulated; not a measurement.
{"formula": "Co2As", "space_group": "P-62m", "property": "orbital make-up of the electronic states", "method": {"name": "r²SCAN, with Löwdin's projections of the states", "program": "our DFT code", "known_error": "In our tests on 61 crystals, our DFT code and VASP agreed within 0.05 eV on a centre and 1 point on a share nine times in ten, but another choice of orbitals often changes a share by 10 to 60% of itself, and typically moves a centre by 0.1 eV, or by 0.3 for an early metal's d and 0.7 for a metal's p."}, "notes": ["Our DFT code projects the states on free atoms' orbitals, made orthogonal by Löwdin's method, and our own script averages over energy, so counts and shares are approximate.", "A shell's centre is the mean energy of the middle 80% of its filled states, over all its element's atoms, and its marks are the means around their 10% and 90% points. Its count includes its share of the bonds, so a formally empty shell has one too.", "Energies are from the Fermi level, and states are counted down to −12 eV, or −17 for As 4s and As 4p. A shell may have gaps between its marks, so its centre is a mean and needn't be a level. Weight in a distant band can pull a mark far out, and the centre too.", "Densities of states are of both spins, and are converged to about 5%, except beside narrow peaks and in dips. Those at the Fermi level are averaged over about 0.1 eV, so beside a steep edge they take in its tail.", "The rest of the states lies in shells that aren't named, such as most elements' outer s, or in no orbital, as between the atoms. Most metals' empty p shells aren't projected on, so their neighbours' counts and shares take in part of that weight.", "The remaining notes are on the crystal's structure and ground state.", "A real form can lie above another if it is made at high pressure or temperature. DFT can also misrank two forms, as r²SCAN puts rutile above anatase, and hcp Co above bcc.", "r²SCAN puts the magnetic metals Cr, Fe and Co too low in energy beside many of their compounds, so one that has been made can seem unstable, most of all where that element is among its competing phases.", "r²SCAN can give a metal moments that are too large, or that the real one lacks, and can choose the wrong order."], "caution": "The crystal's structure or ground state is in some doubt; see the notes after the results.", "values": {"filled_shells": {"Co 3d": {"electrons_per_atom": 7.9, "centre_eV": -2.18, "lower_mark_eV": -4.5, "upper_mark_eV": -0.7}, "As 4s": {"electrons_per_atom": 1.6, "centre_eV": -12.9, "lower_mark_eV": -14.0, "upper_mark_eV": -8.7}, "As 4p": {"electrons_per_atom": 3.8, "centre_eV": -5.45, "lower_mark_eV": -7.4, "upper_mark_eV": -2.6}}, "states_at_the_fermi_level_per_eV_per_atom": 0.28, "mean_states_per_eV_per_atom_in_ranges_from_the_fermi_level": {"−1.5 to 0 eV": 1.24, "−0.3 to 0 eV": 0.39, "0 to 0.3 eV": 0.43, "0 to 1.5 eV": 0.67}, "shares_at_the_fermi_level_percent": {"Co 3d": 82, "As 4p": 11, "As 4s": 2, "the rest": 5}, "states_at_the_fermi_level_per_eV_per_atom_of_its_element": {"Co 3d": 0.35, "As 4s": 0.018, "As 4p": 0.094}}, "structure": {"cell": {"a": 11.763, "c": 3.637}, "sites": [["Co", "3f", 0.2042, 0, 0], ["Co", "3f", 0.688, 0, 0], ["Co", "3g", 0.3728, 0, 0.5], ["Co", "3g", 0.8732, 0, 0.5], ["Co", "6j", 0.1767, 0.455, 0], ["Co", "6k", 0.1735, 0.6258, 0.5], ["As", "1a", 0, 0, 0], ["As", "2c", "1/3", "2/3", 0], ["As", "3f", 0.4935, 0, 0], ["As", "6k", 0.1589, 0.8223, 0.5]], "relaxed_in": "r²SCAN", "starting_structure": "a measured one from the Crystallography Open Database"}, "ground_state": {"method": "r²SCAN", "program": "our DFT code", "energy_above_hull_meV_per_atom": 133, "magnetic_order": "ferrimagnetic"}, "notes_on_the_results": {"notes": ["Within 1.5 eV of the Fermi level the density of states, per eV and atom and averaged over about 0.1 eV, is highest (1.99) at −1.10 eV. Within 1.5 eV of the Fermi level it is lowest (0.28) at the Fermi level.", "The remaining notes are on the crystal's structure and ground state.", "Another structure of this formula, one built by analogy with a form of Co₂P, in space group Pnma, lies 6 meV per atom below the crystal."]}, "run_times": {"this_property": ["Our DFT code, r²SCAN single point with density of states (36 atoms, 160 k-points, 882-point k-mesh for the density of states, spin-polarised): 18 min on 16 vCPUs (AMD EPYC)."]}}